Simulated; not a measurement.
{"material": "amorphous Ga₆₂Zn₃₈ oxide", "nominal_atomic_percent": {"Ga": 26.84, "O": 56.71, "Zn": 16.45}, "how_its_cells_were_made": "The learned potential PET-MAD-S 1.6 cooled 6 melts of about 97 atoms (starting temperature 2600 to 3400 K) at 57 to 76 K/ps, with its pressure corrected to DFT's, to 45% of their starting temperature, and then to 300 K in a few ps. VASP, in r²SCAN+rVV10 without spin, then relaxed each glass's atoms and volume at 0 K. Springs kept the hot anions from pairing. So fast a quench leaves more disorder than a real glass has, and the composition may really crystallise or unmix.", "cell": "Number 5 of 6. One cell's values scatter about the glass's.", "atoms_in_the_cell": {"Ga": 26, "O": 55, "Zn": 16}, "structure": {"method": "A learned potential's quench, last relaxed in r²SCAN+rVV10 by our DFT code.", "cubic_cell_side_angstrom": 10.627, "positions_angstrom": {"Ga": [[1.05, 6.91, 6.84], [4.04, 7.15, 10.41], [8.02, 8.93, 6.25], [7.94, 2.67, 9.32], [8.79, 3.25, 3.36], [5.85, 1.88, 3.83], [6.44, 3.28, 1.31], [9.88, 6.28, 4.62], [4.87, 4.18, 6.17], [3.45, 2.39, 1.88], [6.41, 1.08, 6.75], [2.44, 9.01, 8.79], [9.28, 8.76, 2.24], [3.54, 10.28, 3.8], [2.22, 1.47, 9.94], [1.76, 4.65, 0.32], [6.24, 9.32, 4.17], [6.65, 6.04, 4.93], [3.58, 7.18, 4.71], [3.74, 10.62, 7.23], [0.53, 4.02, 6.34], [9.89, 6.97, 0.13], [2.46, 2.05, 5.07], [5.76, 4.92, 9.32], [9.92, 0.48, 10.62], [8.11, 3.45, 6.38]], "O": [[8.35, 7.32, 1.25], [7.72, 2.04, 7.59], [7.26, 7.79, 4.99], [4.92, 7.29, 1.33], [3.33, 0.49, 5.55], [10.35, 2.85, 2.48], [2.34, 0.27, 8.5], [3.77, 1.43, 0.34], [5.03, 3.01, 2.59], [6.78, 4.72, 6.23], [0.03, 5.3, 0.38], [9.54, 2.24, 10.1], [5.25, 0.22, 3.3], [7.4, 9.27, 2.73], [8.07, 4.12, 1.62], [7.55, 4.48, 9.1], [0.95, 2.27, 6.08], [5.29, 6.69, 9.11], [6.51, 9.86, 0.13], [3.77, 8.8, 7.53], [2.44, 3.93, 1.86], [1.6, 5.21, 7.29], [10.05, 7.83, 3.65], [3.11, 8.76, 10.42], [9.12, 10.14, 9.35], [1.03, 8.0, 8.32], [2.35, 9.24, 2.95], [6.94, 10.4, 5.57], [3.32, 3.69, 5.19], [4.66, 4.05, 8.02], [9.55, 4.17, 7.25], [5.2, 0.7, 8.06], [9.84, 6.83, 6.41], [9.59, 9.78, 6.49], [8.52, 5.16, 4.09], [2.79, 5.85, 10.05], [8.84, 2.45, 5.05], [5.33, 4.52, 0.45], [1.88, 3.25, 9.68], [1.94, 7.69, 5.45], [5.72, 2.38, 5.58], [9.06, 7.31, 9.16], [0.34, 0.11, 4.22], [0.55, 4.94, 4.71], [4.8, 6.23, 5.85], [4.53, 8.75, 4.56], [2.62, 1.47, 3.26], [6.1, 5.64, 3.27], [1.09, 0.56, 0.5], [6.97, 8.46, 7.67], [6.75, 2.0, 10.61], [9.35, 10.61, 1.69], [7.38, 1.99, 2.8], [3.17, 6.18, 3.27], [0.09, 8.38, 0.93]], "Zn": [[1.8, 9.21, 1.17], [5.36, 0.67, 10.07], [0.92, 8.94, 4.32], [6.44, 8.29, 1.3], [10.02, 8.96, 8.19], [4.58, 5.53, 2.12], [9.79, 3.62, 0.79], [7.73, 5.89, 2.32], [10.0, 0.91, 5.63], [8.89, 5.77, 8.08], [2.88, 4.54, 8.51], [7.56, 8.97, 9.39], [0.45, 1.08, 2.63], [2.14, 4.67, 3.71], [5.28, 7.56, 7.36], [7.4, 0.38, 1.62]]}}, "density": {"method": "The volume that VASP's r²SCAN+rVV10 gave after the learned potential's quench.", "known_error": "It was 4% from the measured density (root mean square) in 45 oxide glasses and dense films.", "g_per_cm3": 5.17}, "thermal_conductivity": {"method": "Calculated by the harmonic theory of Allen and Feldman, in r²SCAN+rVV10 without spin, by our plane-wave PAW DFT code. That relaxed the cell's atoms again at its volume, to 0.003 eV/Å, and found its force constants by perturbation theory, at 500 eV and Γ. They were interpolated to 4×4×4 wavevectors, with the long-ranged forces of the Born charges. A mode's diffusivity sums its couplings to the others by the heat flux, and we gave that sum's delta function a Gaussian's standard deviation of 1 meV, which is four spacings of the lower half of the modes. The modes have Bose–Einstein statistics, and the structure is frozen at every temperature. Anharmonicity, the long free paths of sound waves, any electrons' heat and a film's interfaces are left out.", "known_error": "It usually reads low, and it failed its check on films. For about 55 bulk oxide glasses at room temperature, it gave a median 0.8 of the measured value, and 0.65 to 1.1 for eight in ten. About a quarter of those were measured as diffusivities, which we multiplied by our own heat capacities. For 19 oxide and nitride films the median was 0.8 too, but that range was 0.5 to 1.6, and it predicted the changes between one laboratory's films no better than assuming none. In–Zn and In–Ga–Zn oxides read 0.45 to 0.75, and no oxide of Hf or Zr could be checked. Other temperatures are nearly unchecked, and the cold values can be much lower still, as Si₃N₄'s was at 100 K.", "at_300_k_w_per_m_k": 0.759, "along_x_y_and_z_at_300_k_w_per_m_k": [0.743, 0.779, 0.757], "by_temperature_w_per_m_k": {"100 K": 0.458, "150 K": 0.585, "200 K": 0.666, "250 K": 0.721, "300 K": 0.759, "400 K": 0.807, "500 K": 0.834, "600 K": 0.85}}, "dielectric_response": {"method": "Perturbation theory in r²SCAN+rVV10 by our DFT code, on a shifted 2×2×2 mesh, with the ions' part from the harmonic modes at Γ. One soft mode can dominate that part in a cell.", "known_error": "These weren't themselves checked against measurements. In 356 oxide cells both constants were a median 2% above those of a method in VASP, whose static constant erred by about 25% against measured oxides. That one was 1.6 to 1.8 times too high for five of nine films with much La or Zr, and only 0.4 to 0.6 of the four highest measured constants, those of Nb₂O₅, SrTa₂O₆, LaLuO₃ and a bismuth borate.", "electronic_dielectric_constant": 3.65, "static_dielectric_constant": 11.7, "mean_born_charges_e": {"Ga": 2.85, "O": -1.96, "Zn": 2.1}}, "run_times": ["r²SCAN+rVV10 relaxation, perturbation theory with a field and Allen–Feldman sums in our DFT code (97 atoms): 354 s on 16 vCPUs (AMD EPYC)."]}